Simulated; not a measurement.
{"formula": "VPtGe", "space_group": "P2_1/m", "property": "magnetocrystalline anisotropy and orbital moments", "method": {"name": "r²SCAN with spin–orbit coupling, in the projected form, by second variation, summed by tetrahedra", "program": "dft", "known_error": "On 20 ferromagnetic metals in our tests, given their measured structures and orders, it had the measured easy direction for 16 and the anisotropy constant within a factor of two for 10, but another order can reverse its sign. r²SCAN has no unique form for spins that can tilt. On 60 random magnets with small cells, in the DFT code but with smearing, older PAW data and coarser k-meshes, the spin–orbit part in its multicollinear form, which we trust less, differed from the projected form's by a median of 21%, and had the other sign for 6. In the projected form, second variation came within 10% of self-consistent runs for 56 of the 58 of those that had both."}, "notes": ["With so heavy an element, second variation can be a third off a self-consistent result.", "The anisotropy is for 0 K, and includes the dipolar energy. We haven't tested the orbital moments against measurements."], "caution": "The crystal's structure or ground state is in some doubt; see the notes after the results.", "structure": {"cell": {"a": 3.985, "b": 3.52, "c": 6.422, "beta": 100.19}, "sites": [["V", "2e", 0.245, 0.25, 0.4966], ["Pt", "2e", 0.8163, 0.25, 0.8329], ["Ge", "2e", 0.6682, 0.25, 0.1948]], "relaxed_in": "r²SCAN", "starting_structure": "a calculated one from the Alexandria database"}, "values": {"anisotropy_constant_MJ_per_m3": 0.21, "anisotropy_energy_meV_per_magnetic_atom": 0.059, "easy_axis": "b", "hard_axis": "[0.08 0 1]", "direction_is_clear_of_the_k_point_error": false, "orbital_moments_μB": {"spins along b": {"V": 0.015}, "spins along [1 0 0.08]": {"V": 0.023}}}, "ground_state": {"method": "r²SCAN", "program": "dft", "energy_above_hull_meV_per_atom": 67, "magnetic_order": "antiferromagnetic"}, "notes_on_the_results": {"notes": ["In the calculated order, spins are opposed in all of the V–V pairs at 2.63 Å and in all at 2.68 Å. The real crystal's pattern can be another.", "Spin–orbit coupling is added to the collinear state by second variation. In r²SCAN the spin moments within atomic spheres are V ±1.47 μB.", "The easiest direction comes out as b. Spins along [1 0 0.08] cost 0.059 meV per magnetic atom more, and along [0.08 0 1], the hardest, 0.623. The barrier between the first two is K = 0.213 MJ/m³, to within about 0.162 from the k-points and how they are summed. K is too near its error, so which direction is easier isn't settled.", "In meV per magnetic atom, the energy along [1 0 0.08] less that along b is made of +0.133 from spin–orbit coupling in second variation with smearing, −0.080 from removing the smearing and +0.006 from the dipolar fields between the atoms (without a sample's shape). Half the change in each element's spin–orbit energy is V +0.024, Pt +0.115, Ge −0.010. That splits what two elements cause together equally between them, and would add up to the first part if second order were exact. The shares leave out what removing the smearing adds, so they are at best a rough guide to which element causes the anisotropy.", "Orbital moments are means over a site's atoms, projected on orthogonalised (Löwdin) atomic orbitals, in second variation, and positive where parallel to the atom's spin.", "The dipolar part is summed over the spin density of the run without spin–orbit coupling. It leaves out each atom's field on itself, taking an atom to be all the points that lie nearest to it.", "In its projected form, r²SCAN sees the spin density only along the direction that is being tested, so a tilt of the spins away from that direction has no exchange field.", "The finest k-mesh has 11,664 points. The directions' energies are summed on it by tetrahedra, which have no smearing but converge more slowly with the k-mesh. The density, the spin and orbital moments and the elements' shares have a Gaussian smearing of 0.1 eV. The PAW data and the cutoff, of 627 eV, are the defaults of the DFT code.", "The remaining notes are on the crystal's structure and ground state.", "The crystal lies 67 meV per atom above another structure of this formula, one built by analogy with a form of NbPtGe, in space group Pnma.", "Only some starts reach its moments, and DFT often gives such a metal moments that the real one lacks, so this one's may not be real."]}, "run_times": {"this_property": ["r²SCAN single point (6 atoms, 432 k-points, spin-polarised): 32 s on 4 vCPUs (Intel Xeon).", "NumPy and SciPy, dipolar sum over the spin density: 2 s on 4 vCPUs (Intel Xeon).", "r²SCAN single point with force-theorem magnetic anisotropy, continued from the converged state, 2 runs (6 atoms, 432 k-points, spin-polarised): 5.8 min (3,456-point k-mesh for the non-self-consistent bands) and 16 min (11,664-point k-mesh for the non-self-consistent bands) on 4 vCPUs (Intel Xeon).", "Together these used 89 vCPU-minutes."]}}